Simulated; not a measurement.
{"series": "Core levels after adsorption of the compounds MCp2 on bare amorphous InGaZnO₄", "what_changes": "the central atom M", "about": "These values are gathered from the members' own records, and the series may have further members that aren't given here. A pair of members is compared in the methods that have both. The methods disagree on it if two put it in opposite orders, each by more than any stated margin, and it's otherwise too close to tell if one is within that margin. Signs are counted likewise. A percentage is null where the mean size is within the margin. Agreement between methods doesn't show that they're right.", "quantities": [{"quantity": "shift of the named atom's line from the free molecule's, in eV", "methods_and_checks": ["Plane-wave PAW DFT in VASP 6.6.1, as the difference of total energies with and without a core hole, corrected on a surface for the hole's periodic images. Each functional takes the same structure, which r²SCAN+rVV10 in our DFT code relaxed, mostly from a learned potential's proposal. Each element's binding energies are tied to one measured line, so the functionals' agreement on their size shows little, and it's their changes between members that test them. The runs have a frozen core, and on our test molecules r²SCAN's 2p shifts of Al, Si, P and S were on average 6 to 7% larger than all-electron PySCF's, by up to 0.6 eV, and some metals' were off by as large a share or more. A small shift whose initial- and final-state parts nearly cancel can be off by a larger one. A member with unlike atoms of an element gives the sort that its note names. Unless the quantity names an element, that atom can be of another element from one member to the next, as the one that binds comes first. Outside metals each face has its own zero, its vacuum level, so a change of binding energy between faces includes that of their potentials, and spectra wouldn't show it as it stands. Members can differ in their site and coverage, and their own records have the known errors."], "members": [{"member": "MgCp2", "note": "2p3/2 of Mg in MgCp2, bonded to 2 C, and to 2 O of the surface; counted from free MgCp2's Mg bonded to 10 C; its own record has a doubt; its sort is unchecked against measurements", "r²SCAN": -0.46, "HSE06": -0.36, "PBEsol": -0.55}, {"member": "RuCp2", "note": "3d5/2 of Ru in RuCp2, bonded to 10 C, and to In of the surface; counted from free RuCp2's Ru bonded to 10 C; its sort is unchecked against measurements", "r²SCAN": 1.65, "HSE06": 1.69, "PBEsol": 1.52}], "agreement": {"margin": 0.1, "all methods": {"on_each_member's_sign": {"agree": 2, "disagree": 0}, "on_each_pair's_order": {"agree": 1, "disagree": 0}}, "HSE06 against r²SCAN": {"on_each_member's_sign": {"agree": 2, "disagree": 0}, "on_each_pair's_order": {"agree": 1, "disagree": 0}, "mean_difference": 0.07, "mean_absolute_difference_as_percent_of_the_mean_size": 6.6, "mean_absolute_difference_in_changes_between_members_as_percent_of_their_mean_size": 2.8}, "PBEsol against r²SCAN": {"on_each_member's_sign": {"agree": 2, "disagree": 0}, "on_each_pair's_order": {"agree": 1, "disagree": 0}, "mean_difference": -0.11, "mean_absolute_difference_as_percent_of_the_mean_size": 10.4, "mean_absolute_difference_in_changes_between_members_as_percent_of_their_mean_size": 1.9}}}, {"quantity": "C 1s binding energy from the clean face's vacuum level, in eV", "methods_and_checks": ["Plane-wave PAW DFT in VASP 6.6.1, as the difference of total energies with and without a core hole, corrected on a surface for the hole's periodic images. Each functional takes the same structure, which r²SCAN+rVV10 in our DFT code relaxed, mostly from a learned potential's proposal. Each element's binding energies are tied to one measured line, so the functionals' agreement on their size shows little, and it's their changes between members that test them. The runs have a frozen core, and on our test molecules r²SCAN's 2p shifts of Al, Si, P and S were on average 6 to 7% larger than all-electron PySCF's, by up to 0.6 eV, and some metals' were off by as large a share or more. A small shift whose initial- and final-state parts nearly cancel can be off by a larger one. A member with unlike atoms of an element gives the sort that its note names. Unless the quantity names an element, that atom can be of another element from one member to the next, as the one that binds comes first. Outside metals each face has its own zero, its vacuum level, so a change of binding energy between faces includes that of their potentials, and spectra wouldn't show it as it stands. Members can differ in their site and coverage, and their own records have the known errors."], "members": [{"member": "MgCp2", "note": "1s of C in MgCp2, bonded to H and 2 C, and to Zn of the surface; its own record has a doubt; its sort is unchecked against measurements", "r²SCAN": 289.87, "HSE06": 289.93, "PBEsol": 289.92}, {"member": "RuCp2", "note": "1s of C in RuCp2, bonded to H, 2 C and Ru; its sort is unchecked against measurements", "r²SCAN": 291.29, "HSE06": 291.42, "PBEsol": 291.29}], "agreement": {"margin": 0.1, "all methods": {"on_each_member's_sign": {"agree": 2, "disagree": 0}, "on_each_pair's_order": {"agree": 1, "disagree": 0}}, "HSE06 against r²SCAN": {"on_each_member's_sign": {"agree": 2, "disagree": 0}, "on_each_pair's_order": {"agree": 1, "disagree": 0}, "mean_difference": 0.095, "mean_absolute_difference_as_percent_of_the_mean_size": 0.0, "mean_absolute_difference_in_changes_between_members_as_percent_of_their_mean_size": 4.9}, "PBEsol against r²SCAN": {"on_each_member's_sign": {"agree": 2, "disagree": 0}, "on_each_pair's_order": {"agree": 1, "disagree": 0}, "mean_difference": 0.025, "mean_absolute_difference_as_percent_of_the_mean_size": 0.0, "mean_absolute_difference_in_changes_between_members_as_percent_of_their_mean_size": 3.5}}}, {"quantity": "shift from the substrate's own line, of a surface atom that the species has changed, in eV", "methods_and_checks": ["Plane-wave PAW DFT in VASP 6.6.1, as the difference of total energies with and without a core hole, corrected on a surface for the hole's periodic images. Each functional takes the same structure, which r²SCAN+rVV10 in our DFT code relaxed, mostly from a learned potential's proposal. Each element's binding energies are tied to one measured line, so the functionals' agreement on their size shows little, and it's their changes between members that test them. The runs have a frozen core, and on our test molecules r²SCAN's 2p shifts of Al, Si, P and S were on average 6 to 7% larger than all-electron PySCF's, by up to 0.6 eV, and some metals' were off by as large a share or more. A small shift whose initial- and final-state parts nearly cancel can be off by a larger one. A member with unlike atoms of an element gives the sort that its note names. Unless the quantity names an element, that atom can be of another element from one member to the next, as the one that binds comes first. Outside metals each face has its own zero, its vacuum level, so a change of binding energy between faces includes that of their potentials, and spectra wouldn't show it as it stands. Members can differ in their site and coverage, and their own records have the known errors."], "members": [{"member": "MgCp2", "note": "2p3/2 of surface Zn bonded to 3 O, and to C of the species; its own record has a doubt; its sort is unchecked against measurements", "r²SCAN": 0.22, "HSE06": 0.18, "PBEsol": 0.23}, {"member": "RuCp2", "note": "3d5/2 of surface In bonded to 3 O, and to Ru of the species; its sort is unchecked against measurements", "r²SCAN": -0.39, "HSE06": -0.42, "PBEsol": -0.31}], "agreement": {"margin": 0.1, "all methods": {"on_each_member's_sign": {"agree": 2, "disagree": 0}, "on_each_pair's_order": {"agree": 1, "disagree": 0}}, "HSE06 against r²SCAN": {"on_each_member's_sign": {"agree": 2, "disagree": 0}, "on_each_pair's_order": {"agree": 1, "disagree": 0}, "mean_difference": -0.035, "mean_absolute_difference_as_percent_of_the_mean_size": 11.5, "mean_absolute_difference_in_changes_between_members_as_percent_of_their_mean_size": 1.6}, "PBEsol against r²SCAN": {"on_each_member's_sign": {"agree": 2, "disagree": 0}, "on_each_pair's_order": {"agree": 1, "disagree": 0}, "mean_difference": 0.045, "mean_absolute_difference_as_percent_of_the_mean_size": 14.8, "mean_absolute_difference_in_changes_between_members_as_percent_of_their_mean_size": 11.5}}}]}